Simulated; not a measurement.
{"subject": "A step of wet etching: the Hf–O bond of Hf(OSiH₃)₂(OH)–OSiH₃, attacked in water by H₃O⁺ (hydrolysis), with 3 further water molecules", "context": "The cluster is a free molecule that stands for one site of a silicate of Hf, with no lattice to hold it. A metal starts with at most four neighbours here, fewer than it has in many solids, and so may react far more easily than its film. Its levels include its uptake of water, which is taken to be fast, so they aren't like for like with a nonmetal's. It can take up only the case's own few waters, which it shares with any second metal, so it may still have too few. The etchant is met in acid baths. Clusters and etchants are crossed systematically, so this needn't be a workable etch, and one step's rate isn't a film's etch rate.", "cluster_smiles": "[OH][Hf:1]([O][SiH3])([O][SiH3])[O:2][SiH3]", "etchant_smiles": "[OH3+:3]", "numbered_atoms": "1 is the centre, 2 leaves it, and 3 or an atom like it attacks. Protons on N, O, S and halogens are free to move, so the names are of the starting forms.", "total_charge": 1, "method": {"search": "A learned potential (OrbMol-v2), with a correction for the solvent that we fitted to DFT, searched at random for the complexes, intermediates and saddles, with protons passing directly or by way of the other molecules. It kept only paths on which the named etchant breaks the named bond, though a water may bind the centre too, and which leave the cluster's other bonds whole. So an attack by another of the molecules, on another bond or on a capping group may be faster. It also left out structures with a further bridge to a metal, which can be much lower. Most of that search ran on a quicker network that we taught to copy the potential, which then refined the lowest. A second search tried more of the waters on each metal, and other ways of sharing them and their protons, at the minima and saddles of the likelier paths, and a third did so again at those that then seemed to decide the barrier. DFT converged those that seemed clearly lower, and ωB97M-V chose among them. B3LYP-D4 binds each of a metal's ligands about 10 kJ/mol more weakly than ωB97M-V. That, and its liking for H₃O⁺, were then allowed for in choosing those forms, the paths and the side wells. All structures are closed shells, so no path by way of radicals, or of the solid's own electrons and holes, was searched.", "structures_and_vibrations": "B3LYP-D4 in PySCF, in a C-PCM continuum of water with SMD's radii (but at least 2 Å for metals), then converged the lowest candidates, followed each saddle downhill to both its ends by relaxations in short steps, and gave the vibrations, by differences of its forces. Its basis is def2-SVP on H to F, and def2-TZVP on heavier atoms without the main groups' f functions, with diffuse functions on N, chalcogens and halogens. Every structure, vibration and energy here is from DFT or beyond. ", "energies": "Final energies are single points by PySCF, in the def2-TZVPD basis with density fitting, in SMD's continuum of water at 25 °C, with SMD18's radii for Br and I and at least 2 Å for each metal. Elements past Kr have def2's scalar-relativistic core potentials, and there is no other relativity, no spin–orbit coupling and no counterpoise correction. The second continuum is C-PCM, with 1.2 times the van der Waals radii (1.32 Å for H, and at least 2.4 Å for metals) and no surface tensions. The values in a vacuum are on the same structures. There most ions with two or more negative charges don't bind their last electrons, which only the basis holds in. CCSD(T) is a composite estimate of its basis limit in a vacuum, with ωB97M-V's solvation energy added: Hartree–Fock in quadruple zeta, MP2's correlation extrapolated from triple and quadruple zeta (both by PySCF), and Psi4's DLPNO-CCSD(T) less its local MP2 in triple zeta, with its normal cut-offs, but for a tight one on pairs and looser ones on triples. The bases are jun-cc-pV(n+d)Z for H, B to F and Al to Cl, cc-pwCVnZ for the d block, and aug-cc-pwCVnZ less its highest diffuse shell for the heavier p block, with core potentials from Cu on. The d block's outer cores and the heavier p block's d shells are correlated, and other cores are frozen. On 14 small reactions of ours, the local approximation was 0.014 eV (0.6% of their mean size) from canonical CCSD(T) on average, and at most 0.04 eV (3%), and bound every complex a little too weakly.", "charges_and_bond_orders": "Charges, Wiberg's bond orders (both in intrinsic atomic orbitals) and frontier levels are ωB97M-V's in SMD. Atoms are numbered by their lines in that point's own structure, and angles are in degrees.", "free_energies": "A free energy adds to each method's energy the zero-point and thermal terms of a rigid rotor and harmonic oscillator, with Grimme's free-rotor entropy for soft modes, at 1 mol/L. Each state is the lowest arrangement that was found for it, with no symmetry number or entropy of conformers, so values are for one bond. Changes of conformer and of hydrogen bonds, the moves of protons away from an intermediate's centre or within the reactants' and products' complexes, and a metal's uptake of water are all taken to be fast.", "barriers_and_rates": "The barrier is the largest rise in free energy along the path, from the separate reactants, their complex, or any intermediate that is reached before that rise's top. B3LYP-D4, with estimated thermal terms, judges which minima off the path are so reached. But where such a minimum seemed deep enough to raise the barrier, and its way in lay within about 30 kJ/mol of that top, ωB97M-V at 25 °C settles it for all methods. Every method's barrier is along the path that is lowest by ωB97M-V, which needn't be its own lowest. Rates are Eyring's, with no tunnelling or recrossing. The continuum is that of pure water at 25 °C at every temperature, which is a rough stand-in for a hot or concentrated bath, and its own entropy is counted in the energy. Bringing molecules together costs a gas's entropy here, so a barrier from the separate reactants probably grows too fast with temperature, by roughly 15 kJ/mol in 100 K, and these rates give no reliable activation energy."}, "known_errors": "These calculations missed their check against measurements, in every method. On 31 measured rates of molecules in water, ωB97M-V's barriers are 13 kJ/mol (17%) off on average, which is over a hundredfold in rate. It orders 49 of 53 clearly different pairs of molecules' rates rightly, but its differences are about as far off as the measured ones are large. Against 19 etch rates of Si, Ge and their compounds, each taken as one site's barrier, it's 27 kJ/mol (30%) off, and orders only 16 of 21 clear pairs rightly, so it doesn't predict selectivities. Its 22 activation energies are 30 kJ/mol (51%) too low on average. No molecule tested an oxidation, fluoride's attack on Si, or any bond of Si or Ge but Si–O, and nothing tested HfO₂, ZrO₂, a low-k film or any III–V compound but AlN. For metals, ωB97M-V's barriers are 15 kJ/mol (29%) too low on average for eight exchanges on dissolved Al and Ga. Against nine etch rates of metals' oxides they are 44 (54%) too low, and order only 8 of 14 clear pairs rightly. Water's own path also runs in such a bath, so a barrier above water's doesn't mean that this etchant slows the step. In our own tests, three new searches in place of the one, with an earlier and less thorough way of following them up, moved 102 barriers by 4 kJ/mol (6%) on average, 13 of them by over 10, and by at most 26. Converging and vibrating the structures again in a triple-zeta basis on every atom moved 21 smaller cases' barriers by 1.2 kJ/mol (1.4%) on average, and by at most 4. The forces leave out the grid's response. Adding it, on a finer grid, moved 34 structures' free energies by 0.3 kJ/mol on average (0.4% of a typical barrier), and by at most 3.", "separate_reactants": {"about": "The zero of every level is the cluster alone at 1 mol/L, and the etchant together with its waters at 1 mol/L, each in the continuum. Its metal has taken up no more water there, so the other levels include any that it then binds.", "cluster": {"centre": "Hf2", "centre's_charge": 1.88, "centre's_neighbours": [{"atoms": "Hf2–O7", "group": "O(Si), which leaves", "length_ang": 1.974, "bond_order": 0.85, "charge": -0.94, "hydrogen_bonds_accepted": 0}, {"atoms": "Hf2–O1", "group": "OH", "length_ang": 1.988, "bond_order": 0.88, "charge": -0.87, "hydrogen_bonds_accepted": 0, "angle_from_the_leaving_atom": 110}, {"atoms": "Hf2–O3", "group": "O(Si)", "length_ang": 1.974, "bond_order": 0.84, "charge": -0.94, "hydrogen_bonds_accepted": 0, "angle_from_the_leaving_atom": 108}, {"atoms": "Hf2–O5", "group": "O(Si)", "length_ang": 1.975, "bond_order": 0.85, "charge": -0.94, "hydrogen_bonds_accepted": 0, "angle_from_the_leaving_atom": 110}], "highest_filled_eV": -10.66, "lowest_empty_eV": 0.574}, "etchant_with_its_waters": {"molecules": "H₃O⁺ + 3 H₂O", "highest_filled_eV": -12.24, "imaginary_modes_counted_as_real_per_cm": ["30i"]}}, "mechanism": "hydrolysis, in which the metal's uptake of water isn't counted as a step of its own", "lowest_path_found": [{"point": "the reactants' complex", "molecules": "HfSi₃H₁₅O₆⁺ + 2 H₂O", "free_energy_at_25_C_kJ_per_mol": {"ωB97M-V": -68.6, "PBE0-D3(BJ)": -53.3, "r²SCAN-D4": -59.8, "LC-ωPBE-D3(BJ)": -61.5, "ωB97M-V in C-PCM": -77.6}, "energy_without_thermal_terms_by_ωB97M-V_kJ_per_mol": -150.7, "centre": "Hf2", "centre's_charge": 1.73, "centre's_neighbours": [{"atoms": "Hf2–O7", "group": "O(Si), which leaves", "length_ang": 1.987, "bond_order": 0.85, "charge": -0.92, "hydrogen_bonds_accepted": 0}, {"atoms": "Hf2–O1", "group": "OH₂", "length_ang": 2.282, "bond_order": 0.34, "charge": -0.7, "hydrogen_bonds_accepted": 0, "angle_from_the_leaving_atom": 87}, {"atoms": "Hf2–O3", "group": "O(Si)", "length_ang": 1.991, "bond_order": 0.83, "charge": -0.93, "hydrogen_bonds_accepted": 0, "angle_from_the_leaving_atom": 100}, {"atoms": "Hf2–O5", "group": "O(Si)", "length_ang": 1.989, "bond_order": 0.84, "charge": -0.92, "hydrogen_bonds_accepted": 0, "angle_from_the_leaving_atom": 102}, {"atoms": "Hf2–O10", "group": "OH₂", "length_ang": 2.268, "bond_order": 0.36, "charge": -0.71, "hydrogen_bonds_accepted": 0, "angle_from_the_leaving_atom": 166}, {"atoms": "Hf2–O12", "group": "OH₂", "length_ang": 2.284, "bond_order": 0.34, "charge": -0.7, "hydrogen_bonds_accepted": 0, "angle_from_the_leaving_atom": 89}], "imaginary_modes_counted_as_real_per_cm": ["26i", "6i"]}, {"point": "saddle 1", "what": "Between the two ends of its descents, Hf2–O7 breaks.", "unstable_mode_per_cm": "118i", "that_mode_mostly_changes": ["Hf2–O7"], "free_energy_at_25_C_kJ_per_mol": {"ωB97M-V": -12.3, "PBE0-D3(BJ)": 11.3, "r²SCAN-D4": 0.0, "LC-ωPBE-D3(BJ)": -3.7, "ωB97M-V in C-PCM": -28.5}, "energy_without_thermal_terms_by_ωB97M-V_kJ_per_mol": -95.8, "centre": "Hf2", "centre's_charge": 1.74, "centre's_neighbours": [{"atoms": "Hf2–O7", "group": "OH(Si), which leaves", "length_ang": 2.837, "bond_order": 0.11, "charge": -0.87, "hydrogen_bonds_accepted": 0}, {"atoms": "Hf2–O1", "group": "OH₂", "length_ang": 2.271, "bond_order": 0.36, "charge": -0.69, "hydrogen_bonds_accepted": 0, "angle_from_the_leaving_atom": 145}, {"atoms": "Hf2–O3", "group": "O(Si)", "length_ang": 1.991, "bond_order": 0.81, "charge": -0.92, "hydrogen_bonds_accepted": 0, "angle_from_the_leaving_atom": 73}, {"atoms": "Hf2–O5", "group": "O(Si)", "length_ang": 1.992, "bond_order": 0.82, "charge": -0.93, "hydrogen_bonds_accepted": 0, "angle_from_the_leaving_atom": 72}, {"atoms": "Hf2–O9", "group": "OH₂", "length_ang": 2.309, "bond_order": 0.32, "charge": -0.69, "hydrogen_bonds_accepted": 0, "angle_from_the_leaving_atom": 128}, {"atoms": "Hf2–O10", "group": "OH", "length_ang": 2.018, "bond_order": 0.81, "charge": -0.85, "hydrogen_bonds_accepted": 0, "angle_from_the_leaving_atom": 62}, {"atoms": "Hf2–O12", "group": "OH₂", "length_ang": 2.306, "bond_order": 0.34, "charge": -0.7, "hydrogen_bonds_accepted": 0, "angle_from_the_leaving_atom": 128}]}, {"point": "the products' complex", "molecules": "HfSi₂H₁₃O₆⁺ + SiH₄O + H₂O", "free_energy_at_25_C_kJ_per_mol": {"ωB97M-V": -31.5, "PBE0-D3(BJ)": -16.1, "r²SCAN-D4": -23.6, "LC-ωPBE-D3(BJ)": -26.2, "ωB97M-V in C-PCM": -38.8}, "energy_without_thermal_terms_by_ωB97M-V_kJ_per_mol": -115.7, "centre": "Hf2", "centre's_charge": 1.76, "centre's_neighbours": [{"atoms": "Hf2–O7", "group": "OH(Si), which leaves", "length_ang": 3.675, "bond_order": 0, "charge": -0.91, "hydrogen_bonds_accepted": 1}, {"atoms": "Hf2–O1", "group": "OH", "length_ang": 2.028, "bond_order": 0.77, "charge": -0.82, "hydrogen_bonds_accepted": 1}, {"atoms": "Hf2–O3", "group": "O(Si)", "length_ang": 1.98, "bond_order": 0.87, "charge": -0.91, "hydrogen_bonds_accepted": 0}, {"atoms": "Hf2–O5", "group": "O(Si)", "length_ang": 1.982, "bond_order": 0.86, "charge": -0.92, "hydrogen_bonds_accepted": 0}, {"atoms": "Hf2–O10", "group": "OH₂", "length_ang": 2.286, "bond_order": 0.33, "charge": -0.69, "hydrogen_bonds_accepted": 0}, {"atoms": "Hf2–O11", "group": "OH₂", "length_ang": 2.268, "bond_order": 0.35, "charge": -0.71, "hydrogen_bonds_accepted": 0}, {"atoms": "Hf2–O12", "group": "OH₂", "length_ang": 2.277, "bond_order": 0.35, "charge": -0.7, "hydrogen_bonds_accepted": 0}], "imaginary_modes_counted_as_real_per_cm": ["18i"]}], "barrier": {"at_25_C_kJ_per_mol": {"ωB97M-V": 56.3, "PBE0-D3(BJ)": 64.6, "r²SCAN-D4": 59.9, "LC-ωPBE-D3(BJ)": 57.8, "ωB97M-V in C-PCM": 49.1}, "range_over_the_methods_kJ_per_mol": 15.5, "that_range_as_percent_of_ωB97M-V's_barrier": 28, "by_ωB97M-V_it_runs": "from the reactants' complex to saddle 1", "its_parts_by_ωB97M-V_kJ_per_mol": {"energy_in_a_vacuum": 48.9, "the_continuum": 6.0, "zero_point_energy": -6.2, "thermal_enthalpy": -1.3, "minus_T_times_entropy": 8.9}, "the_same_rise_by_the_structures'_B3LYP-D4_kJ_per_mol": 70.5}, "rates": [{"celsius": 25, "barrier_by_ωB97M-V_kJ_per_mol": 56.3, "log10_of_the_rate_per_second_with_1_mol_per_L_of_etchant": {"ωB97M-V": 2.9, "PBE0-D3(BJ)": 1.5, "r²SCAN-D4": 2.3, "LC-ωPBE-D3(BJ)": 2.7, "ωB97M-V in C-PCM": 4.2}}, {"celsius": 80, "barrier_by_ωB97M-V_kJ_per_mol": 57.6, "log10_of_the_rate_per_second_with_1_mol_per_L_of_etchant": {"ωB97M-V": 4.3, "PBE0-D3(BJ)": 3.1, "r²SCAN-D4": 3.8, "LC-ωPBE-D3(BJ)": 4.1, "ωB97M-V in C-PCM": 5.4}}, {"celsius": 160, "barrier_by_ωB97M-V_kJ_per_mol": 59.4, "log10_of_the_rate_per_second_with_1_mol_per_L_of_etchant": {"ωB97M-V": 5.8, "PBE0-D3(BJ)": 4.8, "r²SCAN-D4": 5.4, "LC-ωPBE-D3(BJ)": 5.6, "ωB97M-V in C-PCM": 6.7}}], "net_reaction": {"about": "That bond's reaction with the neutral reagent, between separate molecules in the continuum with no explicit water, each at 1 mol/L but for water, which is pure. Against eight measured equilibria, ωB97M-V's net reactions are 28 kJ/mol (109%) too favourable for the four in which HF replaces a borate's OH, and 6 (47%) off on average for the rest.", "smiles": "O + [OH][Hf]([O][SiH3])([O][SiH3])[O][SiH3] >> O[SiH3] + [OH][Hf]([OH])([O][SiH3])[O][SiH3]", "free_energy_at_25_C_kJ_per_mol": {"ωB97M-V": 14.5, "PBE0-D3(BJ)": 15.2, "r²SCAN-D4": 14.0, "LC-ωPBE-D3(BJ)": 16.1, "CCSD(T)": 17.8, "ωB97M-V in C-PCM": 15.4}, "energy_without_thermal_terms_by_ωB97M-V_kJ_per_mol": 32.4}, "starts_in_the_search": 11349, "series": ["M(OSiH₃)₂(OH)–OSiH₃, in which what changes is the element M", "Hf(OSiH₃)₂(OH)–OSiH₃ with each etchant"], "structures_ang": {"the separate cluster": ["O -0.761 1.663 2.297", "Hf -0.281 0.534 0.733", "O -0.406 1.582 -0.936", "Si -0.397 2.247 -2.426", "O -1.557 -0.973 0.693", "Si -2.370 -2.359 0.408", "O 1.567 -0.136 0.908", "Si 3.041 -0.835 0.879", "H -0.296 2.467 2.571", "H 0.920 2.038 -3.082", "H -1.450 1.631 -3.275", "H -0.655 3.708 -2.338", "H -1.476 -3.373 -0.212", "H -2.900 -2.913 1.681", "H -3.511 -2.110 -0.511", "H 3.834 -0.413 2.063", "H 3.779 -0.439 -0.350", "H 2.916 -2.316 0.897"], "the reactants' complex": ["O 0.665 -0.082 1.981", "Hf -0.382 -0.498 -0.004", "O -1.920 0.627 0.573", "Si -2.737 1.921 1.128", "O -0.808 -0.737 -1.932", "Si -0.730 -0.637 -3.555", "O -0.927 -2.251 0.756", "Si -1.214 -3.528 1.724", "O 2.796 0.522 -2.037", "O 0.694 1.425 -0.544", "O 1.152 2.565 1.896", "O 1.667 -1.385 -0.488", "H 0.231 -0.415 2.782", "H -3.241 2.750 0.001", "H -3.901 1.489 1.947", "H -1.862 2.776 1.977", "H -1.086 -1.941 -4.175", "H -1.672 0.395 -4.064", "H 0.644 -0.271 -3.997", "H -0.920 -3.190 3.143", "H -2.638 -3.944 1.627", "H -0.362 -4.683 1.334", "H 3.718 0.813 -1.948", "H 0.883 0.873 2.141", "H 2.634 0.443 -2.991", "H 1.502 1.301 -1.097", "H 0.940 1.998 0.222", "H 1.982 2.976 2.185", "H 0.442 3.141 2.226", "H 2.224 -0.811 -1.074", "H 2.226 -1.644 0.263"], "saddle 1": ["O 0.084 2.327 0.065", "Hf 0.612 0.169 -0.405", "O -1.198 -0.367 0.230", "Si -2.822 -0.411 0.327", "O 1.721 0.284 1.245", "Si 2.489 -0.371 2.523", "O 0.871 -2.447 0.662", "Si -0.386 -3.324 1.297", "O 2.221 1.439 -1.467", "O 1.366 -1.271 -1.601", "O -1.985 2.962 -1.532", "O -0.511 0.815 -2.313", "H -0.710 2.702 -0.398", "H -3.402 -1.165 -0.816", "H -3.249 -1.072 1.588", "H -3.391 0.965 0.309", "H 3.151 0.706 3.310", "H 3.541 -1.330 2.095", "H 1.546 -1.078 3.428", "H 0.069 -4.699 1.627", "H -0.799 -2.630 2.534", "H -1.522 -3.420 0.349", "H 3.058 0.991 -1.675", "H -2.884 2.798 -1.202", "H 2.458 2.293 -1.069", "H 1.640 -1.174 -2.523", "H 1.169 -2.588 -0.259", "H -2.029 3.803 -2.016", "H -0.013 2.524 1.011", "H 0.031 0.983 -3.101", "H -1.125 1.585 -2.224"], "the products' complex": ["O -1.803 -0.642 1.213", "Hf -0.075 -0.932 0.193", "O 0.664 -2.552 1.059", "Si 1.349 -3.984 1.428", "O 0.963 0.530 1.039", "Si 1.720 1.972 1.128", "O -2.544 1.778 0.447", "Si -2.333 3.122 1.391", "O 1.295 1.272 -2.753", "O -1.142 -2.361 -1.237", "O -0.907 0.531 -1.328", "O 1.557 -1.048 -1.391", "H -2.498 -1.310 1.296", "H 1.026 -5.000 0.390", "H 0.848 -4.474 2.739", "H 2.828 -3.850 1.510", "H 3.118 1.855 0.633", "H 1.757 2.450 2.534", "H 1.017 2.988 0.301", "H -2.080 4.258 0.476", "H -3.549 3.400 2.198", "H -1.184 2.943 2.313", "H 1.843 2.026 -2.479", "H -2.396 0.875 0.855", "H 1.280 1.301 -3.723", "H -0.748 -3.228 -1.431", "H -1.496 -2.022 -2.076", "H -1.482 1.205 -0.892", "H -0.237 0.992 -1.887", "H 1.620 -0.258 -1.989", "H 1.588 -1.836 -1.958"]}, "run_times": ["search by a learned potential (OrbMol-v2) plus a model of solvation (31 atoms): 526 s on 32 vCPUs (Intel Xeon).", "convergence of saddles, with the descents to their ends, by B3LYP-D4 in C-PCM water, in PySCF, 2 runs (31 atoms): 629 to 857 s each on 16 vCPUs (AMD EPYC).", "relaxation of the lowest candidates by B3LYP-D4 in C-PCM water, in PySCF, 2 runs (31 atoms): 652 to 1,145 s each on 16 vCPUs (AMD EPYC).", "search by a learned potential (OrbMol-v2) plus a model of solvation, 6 runs (13 to 31 atoms): 97 to 1,063 s each on 16 vCPUs (AMD EPYC, Intel Xeon).", "vibrations by B3LYP-D4 in C-PCM water, in PySCF, 3 runs (31 atoms): 999 to 1,735 s each on 32 vCPUs (AMD EPYC).", "def2-TZVPD single points in PySCF, in four functionals in SMD water, and in ωB97M-V also in C-PCM and a vacuum, 4 runs (31 atoms): 815 to 1,278 s each on 8 vCPUs (AMD EPYC, Intel Xeon).", "relaxation of the lowest candidates by B3LYP-D4 in C-PCM water, in PySCF, 2 runs (15 to 18 atoms): 235 to 294 s each on 8 vCPUs (AMD EPYC).", "vibrations by B3LYP-D4 in C-PCM water, in PySCF, 2 runs (15 to 18 atoms): 195 to 305 s each on 16 vCPUs (AMD EPYC).", "relaxation of the lowest candidates by B3LYP-D4 in C-PCM water, in PySCF, 3 runs (3 to 13 atoms): 17 to 107 s each on 4 vCPUs (AMD EPYC).", "vibrations by B3LYP-D4 in C-PCM water, in PySCF, 3 runs (3 to 13 atoms): 7 to 149 s each on 4 vCPUs (AMD EPYC, Intel Xeon).", "search by a learned potential (OrbMol-v2) plus a model of solvation, 2 runs (3 to 6 atoms): 10 to 18 s each on 4 vCPUs (AMD EPYC).", "def2-TZVPD single points in PySCF, in four functionals in SMD water, and in ωB97M-V also in C-PCM and a vacuum, 5 runs (3 to 18 atoms): 18 to 755 s each on 4 vCPUs (AMD EPYC)."]}